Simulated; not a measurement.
{"formula": "EuSbO4", "space_group": "P2_1/c", "property": "lattice thermal conductivity", "of": {"temperature_K": 600}, "method": {"name": "the phonons' Boltzmann equation with three-phonon, four-phonon and isotope scattering but none by spins, and wave-like tunnelling between branches, on forces from r²SCAN", "program": "The DFT code, phono3py 4.13 and FourPhonon 1.3, with our own scripts for the force constants", "known_error": "In our test of r²SCAN near 300 K on 44 crystals that are bonded in three dimensions, it lay typically 13% above single crystals' measured values and 50% above polycrystals', and one in ten was off by a factor of 2. None of those was a metal or a magnet, or held hydrogen."}, "notes": ["The crystal is taken as perfectly ordered, and any mixing of its elements on one kind of site, as in a solid solution, would usually lower the conductivity, and greatly if their masses differ widely.", "The conductivity is a mean over directions, for the perfect lattice as it is at 0 K, whether or not that survives to this temperature.", "The force constants were fitted to the forces in 70 randomly displaced supercells, with Born charges found by perturbation theory with PBEsol+U, on the crystal as relaxed in that, with a U of 8.8 eV on Eu.", "The forces are those of the ferromagnetic state that was calculated, at 0 K. Heat that the spins carry is left out, and so is their scattering of phonons. That scattering would lower the lattice's part, above all where the spins are disordered. In our test at 300 K, MnF₂, MnO and MnTe, and NiO and Fe₂O₃ with a U, came out at 0.7 to 1.4 times their measured conductivities, but Cr₂O₃ at 3.4 times.", "The strongest bonds set the cubic forces' share, which says little of a loosely held atom.", "The carriers' medians are weighted by the heat that each mode carries, and that of the free path needn't be the product of the other two. These medians follow whichever modes still carry the heat, so more scattering can raise them.", "Branches are counted from the lowest at each wavevector.", "The phonons' mesh has 225 wavevectors, and a listed mode's share of the heat is that of all its equivalent wavevectors together. The modes nearest Γ also stand for the longer waves that the mesh misses, so their shares, and those of the lowest frequencies, depend on the mesh.", "Tunnelling between branches is in the conductivity, and is left out of the shares of the heat and of the medians.", "The heat capacity and the diffusivity too are the vibrations' alone.", "Wavevectors q are in the reciprocal axes of the conventional cell.", "The values leave out spin–orbit coupling.", "The remaining notes are on the crystal's structure and ground state.", "r²SCAN puts Eu's filled 4f levels too high, which narrows the gap of a compound of divalent Eu or closes it, and its volume can be 5% too small. It also binds trivalent Eu too weakly, by about 0.6 eV for each Eu atom beyond its usual error, in our test against measurement.", "Beside the open 4f shell of trivalent Ce, Eu or Yb, the gap in r²SCAN usually opens at the 4f levels, and was 4 to 8 times too narrow in our tests on five oxides.", "r²SCAN can choose the wrong magnetic order, or give one to a crystal that really has none."], "caution": "The crystal's structure or ground state is in some doubt; see the notes after the results.", "values": {"conductivity_W_per_m_K": 2.9, "conductivity_by_axis_W_per_m_K": {"a": 2.0, "b": 3.2, "c": 3.4}, "isotopically_pure_conductivity_W_per_m_K": 2.9, "conductivity_in_100_nm_grains_W_per_m_K": 2.3, "conductivity_by_axis_within_one_100_nm_grain_W_per_m_K": {"a": 1.6, "b": 2.6, "c": 2.7}, "frequency_below_which_heat_is_carried_in_100_nm_grains_cm-1": {"50%": 70, "90%": 297}, "percent_of_heat_by_the_lowest_three_branches_in_100_nm_grains": 57, "lattice_thermal_diffusivity_mm2_per_s": 0.96, "isochoric_heat_capacity_MJ_per_m3_K": 2.98, "heat_carriers": {"median_free_path_nm": 14, "median_speed_km_per_s": 2.9, "median_lifetime_ps": 4.8, "percent_of_heat_capacity_that_carries_half_the_heat": 0.57}, "frequency_below_which_heat_is_carried_cm-1": {"50%": 60, "90%": 217}, "percent_of_heat_by_frequency_cm-1": {"0 to 50": 38, "50 to 100": 33, "100 to 150": 13, "150 to 200": 5, "200 to 250": 2, "250 to 300": 1, "300 to 350": 1, "350 to 400": 1, "400 to 450": 1, "over 450": 4}, "percent_of_heat_by_branch": {"1": 18, "2": 28, "3": 21, "4": 2, "5": 2, "6": 1, "7 to 72": 28}, "modes_that_carry_the_most_heat": [{"branch": 3, "at": "q = (0, 0, 1/5)", "equivalent_wavevectors": 2, "frequency_cm-1": 56, "speed_km_per_s": 5.9, "lifetime_ps": 15, "percent_of_heat": 5.4}, {"branch": 3, "at": "q = (0, 1/9, 0)", "equivalent_wavevectors": 2, "frequency_cm-1": 43, "speed_km_per_s": 6.1, "lifetime_ps": 16, "percent_of_heat": 4.3}, {"branch": 1, "at": "q = (0, 0, 1/5)", "equivalent_wavevectors": 2, "frequency_cm-1": 25, "speed_km_per_s": 2.9, "lifetime_ps": 42, "percent_of_heat": 3.6}, {"branch": 2, "at": "q = (1/5, 0, 0)", "equivalent_wavevectors": 2, "frequency_cm-1": 27, "speed_km_per_s": 2.9, "lifetime_ps": 42, "percent_of_heat": 3.6}, {"branch": 2, "at": "q = (1/5, 1/9, 0)", "equivalent_wavevectors": 4, "frequency_cm-1": 36, "speed_km_per_s": 3.2, "lifetime_ps": 18, "percent_of_heat": 3.0}, {"branch": 2, "at": "q = (0, 1/9, 1/5)", "equivalent_wavevectors": 4, "frequency_cm-1": 39, "speed_km_per_s": 3.2, "lifetime_ps": 17, "percent_of_heat": 2.8}, {"branch": 2, "at": "q = (0, 1/9, 0)", "equivalent_wavevectors": 2, "frequency_cm-1": 24, "speed_km_per_s": 3.5, "lifetime_ps": 31, "percent_of_heat": 2.7}, {"branch": 3, "at": "q = (1/5, 0, −1/5)", "equivalent_wavevectors": 2, "frequency_cm-1": 61, "speed_km_per_s": 5.1, "lifetime_ps": 11, "percent_of_heat": 2.7}], "heat_capacity_weighted_anharmonic_linewidth_percent_of_frequency": 3.4, "cubic_forces_at_classical_thermal_displacements_percent_of_harmonic": 20, "four_phonon_percent_of_heat_carrying_phonons_scattering": 13, "tunnelling_percent_of_conductivity": 19}, "structure": {"cell": {"a": 7.652, "b": 5.416, "c": 7.578, "beta": 99.72}, "sites": [["Eu", "4e", 0.1444, 0.228, 0.3958], ["Sb", "4e", 0.3371, 0.7316, 0.1959], ["O", "4e", 0.12, 0.519, 0.1708], ["O", "4e", 0.1683, 0.5006, 0.6274], ["O", "4e", 0.331, 0.6334, 0.9418], ["O", "4e", 0.4393, 0.0878, 0.8036]], "relaxed_in": "r²SCAN", "starting_structure": "a calculated one from the Materials Project"}, "ground_state": {"method": "r²SCAN", "program": "dft", "energy_above_hull_meV_per_atom": 0, "magnetic_order": "ferromagnetic", "kind_of_order_is_decided_in_this_method": false}, "notes_on_the_results": {"notes": ["The conductivity would be 14% higher without four-phonon scattering, and 1% lower in the relaxation-time approximation.", "Our own correction for the longest sound waves, which phono3py's mesh samples poorly, gives 15% of the conductivity.", "The grains' walls are taken to scatter every phonon. The conductivity in grains includes 0.54 W/(m K) of tunnelling, which was calculated again with the walls' scattering added to the modes' widths. The values by axis within one grain include tunnelling.", "Tunnelling isn't calculated again for the mean values without four-phonon scattering and with one isotope of each element, but is held at 0.54 W/(m K).", "By the fitted force constants, the lowest optical mode at Γ is 76 cm⁻¹, with 80% of its kinetic energy on Eu and 12% on Sb; and the lowest mode of the waves that double the cell, at q = (1/2, 0, 0), is 25 cm⁻¹, with 43% of its kinetic energy on Eu, 35% on Sb and 21% on O. Under 40 cm⁻¹ the fit can be off by tens of cm⁻¹, and can hide a weak instability. A mode can be low because its atoms are heavy, so these shares needn't show which atom is held most loosely.", "A separate calculation of its harmonic spectrum, by frozen waves, found no imaginary mode at its own wavevectors.", "The remaining notes are on the crystal's structure and ground state.", "Its Eu has a moment of about 6 μB, which marks it as trivalent, or nearly so. The real trivalent ion has no moment in its ground state, since its orbital moment, which is left out here, cancels its spin. r²SCAN also puts its one empty majority-spin 4f level at or just above the Fermi level, which closes any real gap or makes it far too narrow.", "The magnetic order is undecided, since the lowest states are too close to rank with confidence."]}, "run_times": {"this_property": ["Drawing of randomly displaced supercells: 3 s on 4 vCPUs (AMD EPYC).", "r²SCAN single point, 74 runs (spin-polarised): from 24 s (72 atoms, 2×2×2 k-mesh) to 2.7 min (72 atoms, 12 k-points) on 16 vCPUs, summing to 85 min.", "PBEsol+U single point, 4 runs (24 atoms, spin-polarised): from 11 s (18 k-points, light settings) to 31 s (32 k-points) on 4 vCPUs, summing to 75 s.", "PBEsol+U single point (24 atoms, 120 k-points, spin-polarised): 26 s on 16 vCPUs (AMD EPYC).", "PBEsol+U search for the lowest filling of the orbitals, 2 runs (24 atoms, 12 k-points, spin-polarised, light settings): 42 s to 3.2 min each on 4 vCPUs.", "PBEsol+U relaxation (24 atoms, 32 k-points, spin-polarised, 6 steps): 21 s on 16 vCPUs (Intel Xeon).", "PBEsol+U single point with band energies, 2 runs (24 atoms, 120 k-points, spin-polarised): 20 s (bands at 16 k-points) and 32 s (bands at 93 k-points) on 16 vCPUs (AMD EPYC).", "PBEsol+U DFPT permittivity and Born charges with their ground state (24 atoms, 54 k-points, 96-point k-mesh for the field's response in a reduced basis, spin-polarised): 6.2 min on 16 vCPUs (AMD EPYC).", "phono3py and FourPhonon, phonon Boltzmann transport with three-phonon scattering and randomly sampled four-phonon processes, after a fit of force constants to given forces (24 atoms, 225 three-phonon q-points): 7.3 min on 16 vCPUs (Intel Xeon).", "Together these used 27 vCPU-hours."]}}